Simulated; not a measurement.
{"formula": "BaF2", "space_group": "Pnma", "property": "point defect", "of": {"defect": "Cl on F's site", "site": ["F", "4c", 0.4699, 0.25, 0.8305]}, "method": {"name": "HSE06 supercell at one k-point, with the atoms held where r²SCAN left them after a search in PBEsol, and corrected for its size", "program": "VASP 6.6.1, with our DFT code for the band gap and the permittivities, and pydefect 0.10.1 for the correction"}, "notes": ["An electron that might trap itself beside it wasn't sought. Only the nearest neighbours are listed, so longer bonds may be left out.", "The remaining notes are on the crystal's structure and ground state.", "A real form can lie above another if it is made at high pressure or temperature. DFT can also misrank two forms, as r²SCAN puts rutile above anatase, and hcp Co above bcc.", "The gap of a halide in r²SCAN is typically 25 to 35% too narrow, by our tests."], "caution": "Some of these results are doubtful; see the notes after them.", "structure": {"cell": {"a": 6.692, "b": 4.042, "c": 7.929}, "sites": [["Ba", "4c", 0.2492, 0.25, 0.1161], ["F", "4c", 0.3578, 0.25, 0.4308], ["F", "4c", 0.4699, 0.25, 0.8305]], "relaxed_in": "r²SCAN", "starting_structure": "a calculated one from the Materials Project"}, "values": {"host_band_gap_eV": 9.12, "stable_charges": [2, 0], "transition_levels": [{"charges": "+2/0", "above_valence_band_eV": 1.51, "below_conduction_band_eV": 7.61}]}, "ground_state": {"method": "r²SCAN", "program": "our DFT code", "energy_above_hull_meV_per_atom": 20, "magnetic_order": "none"}, "notes_on_the_results": {"notes": ["Charges from +4 to −2 were calculated, in a supercell of 48 atoms whose images lie 10.4 Å apart. There, at one mean-value k-point, away from Γ, VASP relaxed 27 defect structures with PBEsol, and then, with r²SCAN, the best at each charge that the defect held. A relaxation stops, often at its first step in the second functional, once it is predicted to gain under 4 meV more in the first or 8 meV in the second, and that gain is counted. One that runs out of steps may have up to 50 meV left. The size correction (after Kumagai and Oba) uses a static permittivity of 10.1 to 11.3 by axis. Of two sites it is on the one that is lowest at a charge of 0, by 0.86 eV in PBEsol. Its other charges were started only there, and on another site its levels may differ.", "VASP then ran HSE06 on three of the defect's structures and on the perfect cell, with the atoms held. Those are the states that were stable in r²SCAN or might become so, and the hybrid hasn't tested any other charge. The valence-band top is the perfect cell's highest level, moved by r²SCAN's step from its k-point to the true top, and the gap of 9.1 eV is HSE06's by our DFT code.", "As the Fermi level rises through the gap, the defect's charge goes from +2 to 0. (+2/0) lies 1.51 eV above the valence-band top and 7.61 eV below the conduction-band bottom. It takes more than one electron at once (negative U), and there the charge +1 lies 0.39 eV higher. No negative state was found to be stable in the gap.", "Counting from the valence-band top, the study from r²SCAN's energies, in the same gap, has (+2/0) at 1.47 eV.", "At a charge of 0, it has 5 Ba at 2.99 to 3.10 Å and 10 F at 3.07 to 3.61 Å, where F had 5 Ba at 2.70 to 3.02 Å and 10 F at 3.09 to 3.58 Å. At a charge of +2, it has 6 F at 1.86 to 3.40 Å and 1 Ba at 3.09 Å, where F had 5 Ba at 2.70 to 3.02 Å and 6 F at 3.09 to 3.26 Å (of which 4 Ba are now 3.17 to 3.42 Å away), and lies 0.5 Å off the site, and one F atom has moved 1.7 Å towards the defect's site.", "In the study in r²SCAN, the last hole at a charge of +2 is bound hardly more deeply, if at all, than one that traps itself in the perfect crystal, which gains 1.56 eV with its self-interaction avoided. So it may belong or pass to the host, and that charge may not be stable. HSE06 often makes so wide a gap too narrow, by a few tenths of an eV or, in the widest, by over 2 eV, so levels may lie further from one edge or both than is given, and one just inside the true gap may be missed.", "The remaining notes are on the crystal's structure and ground state.", "The crystal lies 20 meV per atom above another structure of this formula, a measured one (COD 9009004) in space group Fm-3m."], "on_the_method": {"known_error": "This sort of defect wasn't checked systematically, but donors' levels deeper than 0.1 eV were 0.3 eV from measured ones on average, and anion vacancies' 0.5 eV."}}, "run_times": {"this_property": ["Our DFT code, r²SCAN single point (12 atoms, 54 k-points): 9 s on 4 vCPUs (AMD EPYC).", "Our DFT code, HSE06 single point (12 atoms, 45 k-points): 27 s on 16 vCPUs (AMD EPYC).", "Our DFT code, r²SCAN single point with band energies (12 atoms, 108 k-points, bands at 4 k-points): 12 s on 4 vCPUs (AMD EPYC).", "Our DFT code, r²SCAN DFPT Γ-point phonons, permittivity and Born charges with their ground state (12 atoms, 54 k-points, further k-points of its own for the field's response): 25 s on 16 vCPUs (AMD EPYC).", "pydefect, finite-size charge corrections, 27 runs: 2 to 4 s each on 4 vCPUs (AMD EPYC), summing to 75 s.", "Its runs, timed or not, include those on the perfect crystal, and the semilocal search for the defect's structures."]}}